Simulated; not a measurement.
{"formula": "La3Cu3Sb4", "space_group": "I-43d", "property": "point defect", "of": {"defect": "interstitial Sb"}, "method": {"name": "r²SCAN supercell at one k-point, searched from several starting structures in PBEsol, corrected for its size, and set against HSE06's band edges", "program": "VASP 6.6.1, with our DFT code for the band edges and the permittivity, and pydefect 0.10.1 for the correction"}, "notes": ["Charges from +3 to −3 were calculated, in a supercell of 60 atoms whose images lie 9.9 Å apart. There, at one mean-value k-point, away from Γ, VASP relaxed 22 defect structures with PBEsol, and then, with r²SCAN, the best at each charge that the defect held. A relaxation stops, often at its first step in the second functional, once it is predicted to gain under 4 meV more in the first or 8 meV in the second, and that gain is counted. One that runs out of steps may have up to 50 meV left. The size correction (after Kumagai and Oba) uses a static permittivity of 25, from our DFT code's perturbation theory with r²SCAN. That functional gives this crystal a direct gap of only 0.43 eV, so the permittivity is a rough one, from a coarse k-mesh that avoids the points of high symmetry.", "Only its likeliest places were calculated, so a lower one may have been missed. Only the nearest neighbours are listed, so longer bonds may be left out."], "caution": "Some of these results are doubtful; see the notes after them.", "structure": {"cell": {"a": 9.888}, "sites": [["La", "12a", 0.375, 0, 0.25], ["Cu", "12b", 0.875, 0, 0.25], ["Sb", "16c", 0.0779, 0.0779, 0.0779]], "relaxed_in": "r²SCAN", "starting_structure": "a calculated one from the Materials Project"}, "values": {"host_band_gap_eV": 0.54, "stable_charges": [1, 0], "transition_levels": [{"charges": "+1/0", "above_valence_band_eV": 0.53, "below_conduction_band_eV": 0.01, "kind": "shallow donor"}], "formation_energy_with_fermi_level_at_valence_band_top_eV": {"+3": 3.7, "+1": 3.66, "0": 4.18}, "formation_energy_with_fermi_level_in_mid_gap_eV": 3.92, "growth_for_these_energies": {"favours_the_defect": "most", "chemical_potentials_from_elements_at_0_K_eV": {"Sb": -0.24}, "in_equilibrium_with": ["solid LaCuSb₂ from the Materials Project"]}, "opposite_growth": {"chemical_potentials_from_elements_at_0_K_eV": {"Sb": -0.32}, "in_equilibrium_with": ["elemental Cu", "solid LaSb from the Materials Project"], "adds_to_formation_energy_eV": 0.08}}, "ground_state": {"method": "r²SCAN", "program": "our DFT code", "energy_above_hull_meV_per_atom": 0, "magnetic_order": "none"}, "notes_on_the_results": {"notes": ["Aligned by the mean electrostatic potential, HSE06's valence-band top lies 0.15 eV below r²SCAN's, and its conduction-band bottom 0.02 eV below r²SCAN's, whose gap is 0.41 eV with the supercell's settings. These values leave out spin–orbit coupling, which narrows the ground state's gap by 0.10 eV. Unless it is said below, a deep level stays put while those edges move, so its depth changes by that edge's shift.", "The level (+1/0) is shallow: no deeper state of its electron was found by a search that began in PBEsol, and a hydrogen-like model with a calculated band mass of 0.29 free-electron masses binds it by under 0.01 eV.", "At a charge of +1, it has 2 Sb at 2.86 to 2.96 Å, 3 La at 3.04 to 3.09 Å and 6 Cu at 3.28 to 3.45 Å, and one Sb atom has moved 1.4 Å away from it.", "At a charge of +3 it or the atoms near it can rearrange, but the best such structure that was found misses being stable by 0.04 eV where it comes nearest: it has 3 Sb at 2.86 to 3.03 Å, 4 Cu at 2.90 to 3.49 Å and 2 La at 2.94 to 3.06 Å, and one Sb atom has moved 1.3 Å away from it.", "From its element at 0 K, whatever else that would form, it costs 0.24 eV less.", "Much of the conduction-band bottom lies on La, whose 4f levels r²SCAN misplaces, so the defect's levels are less sure than usual.", "These further numbers aren't settled. A state at a charge of +2 isn't counted, since a carrier is too loosely held for this method to be trusted on its energy. If it is counted, then by r²SCAN's own states, at +3, +2, +1 and −1, (+2/+1) lies 0.07 eV above the valence-band top. A carrier in a wide orbital is counted from its band edge there, and moves with it from r²SCAN to HSE06. The energy of so spread a hole depends on the cell. At its one k-point, the perfect crystal's highest filled level lies 0.15 eV below the valence-band top.", "With the Fermi level at the valence-band top, the formation energy is 4.82 eV at a charge of −1. By these runs that charge is never stable, and in a larger cell the defect may not keep it.", "The remaining notes are on the crystal's structure and ground state.", "The ground state's band edges weren't searched for again with spin–orbit coupling, so its gap with that may be too wide.", "In r²SCAN, a gap as narrow as this crystal's is often half the real one, or less."], "on_the_method": {"known_error": "This sort of defect wasn't checked systematically, but donors' levels deeper than 0.1 eV were 0.4 eV from measured ones on average, and anion vacancies' 0.6 eV; formation energies were 0.5 eV off for Schottky and Frenkel pairs, nearly all in halides, and a like calculation of neutral oxygen vacancies was 0.8 eV off."}}, "run_times": {"this_property": ["Our DFT code, r²SCAN single point (20 atoms, 3×3×3 k-mesh): 12 s on 4 vCPUs (Intel Xeon 6975P-C).", "Our DFT code, HSE06 single point with band energies (20 atoms, 32 k-points, bands at 1 k-point): 5.2 min on 16 vCPUs (Intel Xeon).", "Our DFT code, r²SCAN single point with band energies (20 atoms, 4×4×4 k-mesh, bands at 4 k-points): 39 s on 4 vCPUs (Intel Xeon).", "Our DFT code, r²SCAN DFPT permittivity and Born charges with their ground state (20 atoms, 3×3×3 k-mesh): 15 min on 16 vCPUs (Intel Xeon).", "Our DFT code, r²SCAN DFPT Γ-point phonons with their ground state (20 atoms, 3×3×3 k-mesh): 24 min on 16 vCPUs (AMD EPYC).", "pydefect, finite-size charge corrections, 26 runs: 2 to 3 s each on 4 vCPUs (AMD EPYC), summing to 65 s.", "Its runs, timed or not, include those on the perfect crystal, and any on an element, but not those behind its hull of competing phases."]}}